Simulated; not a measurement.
{"series": "Wet etching of [In(OH)₃–NH₂]⁻, with 3 further water molecules", "what_changes": "the etchant", "about": "These values are gathered from the members' own records, and the series may have further members that aren't given here. A pair of members is compared in the methods that have both. The methods disagree on it if two put it in opposite orders, each by more than any stated margin, and it's otherwise too close to tell if one is within that margin. Signs are counted likewise. A percentage is null where the mean size is within the margin. Agreement between methods doesn't show that they're right.", "quantities": [{"quantity": "the free-energy barrier at 25 °C, in kJ/mol, as the largest rise from the separate reactants, their complex or an intermediate", "methods_and_checks": ["Each cluster is a free molecule, whose name gives the bond that breaks after a dash, or as atoms 1 and 2 of its SMILES, and one step's rate isn't a film's etch rate. The functionals' values are def2-TZVPD single points by PySCF 2.15.1, in SMD water unless another continuum is named, on B3LYP-D4's structures, which a learned potential proposed, and with B3LYP-D4's vibrations. Any CCSD(T) is Psi4 1.11's DLPNO, with MP2's correction to the basis limit and ωB97M-V's solvation. The separate reactants are the cluster alone, and the etchant with its waters, each at 1 mol/L but for water, which is pure. Every method's barrier is along the path whose top is the lowest found by ωB97M-V, though it may start from a minimum beside that path, and every method's highest free energy is on that same path, which needn't be the lowest by the other methods. These calculations missed their check against measurements. ωB97M-V's barriers are 13 kJ/mol (17%) off on average for molecules in water, and order 49 of 53 clearly different pairs rightly, but its differences are about as far off as the measured ones are large. Against films' etch rates it's 27 kJ/mol (30%) off for Si, Ge and their compounds, and 44 (54%) too low for metals' oxides. It orders only 24 of 35 clear pairs of films rightly, and wrongly makes nitride faster than silica in dilute HF, and Ge slower than Si in H₂O₂.", "A metal starts with at most four neighbours here, fewer than it has in many solids, and so may react far more easily than its film. Its levels include its uptake of water, which is taken to be fast, so they aren't like for like with a nonmetal's. It can take up only the case's own few waters, which it shares with any second metal, so it may still have too few.", {"for": ["OH⁻", "H₃O⁺ (hydrolysis)"], "about": "Water's own path also runs in such a bath, so a barrier above water's doesn't mean that this etchant slows the step."}, {"for": ["HF with H₃O⁺", "HCl"], "about": "The etchant's parts start together, and the cost of bringing them together from a dilute bath is left out."}], "members": [{"member": "water", "note": "Hydrolysis.", "ωB97M-V": 28.7, "PBE0-D3(BJ)": 25.7, "r²SCAN-D4": 31.9, "LC-ωPBE-D3(BJ)": 28.7, "ωB97M-V in C-PCM": 24.8}, {"member": "OH⁻", "note": "Hydrolysis. Its record lists a doubt.", "ωB97M-V": 22.1, "PBE0-D3(BJ)": 19.7, "r²SCAN-D4": 23.1, "LC-ωPBE-D3(BJ)": 22.5, "CCSD(T)": 20.2, "ωB97M-V in C-PCM": 17.0}, {"member": "H₃O⁺ (hydrolysis)", "note": "Hydrolysis.", "ωB97M-V": 45.0, "PBE0-D3(BJ)": 40.9, "r²SCAN-D4": 44.3, "LC-ωPBE-D3(BJ)": 44.5, "ωB97M-V in C-PCM": 47.1}, {"member": "HF", "note": "Binding first.", "ωB97M-V": 39.6, "PBE0-D3(BJ)": 35.5, "r²SCAN-D4": 41.8, "LC-ωPBE-D3(BJ)": 39.8, "CCSD(T)": 36.1, "ωB97M-V in C-PCM": 37.0}, {"member": "F⁻", "note": "Binding first. Its record lists a doubt.", "ωB97M-V": 26.7, "PBE0-D3(BJ)": 31.6, "r²SCAN-D4": 27.2, "LC-ωPBE-D3(BJ)": 28.4, "CCSD(T)": 25.7, "ωB97M-V in C-PCM": 22.1}, {"member": "HF₂⁻", "note": "Binding first. Its record lists a doubt.", "ωB97M-V": 29.5, "PBE0-D3(BJ)": 35.4, "r²SCAN-D4": 29.9, "LC-ωPBE-D3(BJ)": 35.1, "ωB97M-V in C-PCM": 27.3}, {"member": "HF with H₃O⁺", "note": "Binding first. Its zero leaves out the coming together of HF and H₃O⁺ from a dilute bath, whose free energy is +21 kJ/mol by ωB97M-V at 1 mol/L, from three waters round each.", "ωB97M-V": 47.0, "PBE0-D3(BJ)": 45.4, "r²SCAN-D4": 48.9, "LC-ωPBE-D3(BJ)": 49.3, "ωB97M-V in C-PCM": 49.6}, {"member": "H₃PO₄", "note": "Binding first.", "ωB97M-V": 50.2, "PBE0-D3(BJ)": 51.0, "r²SCAN-D4": 52.6, "LC-ωPBE-D3(BJ)": 51.5, "ωB97M-V in C-PCM": 49.3}, {"member": "HCl", "note": "Binding first. Its zero leaves out the coming together of Cl⁻ and H₃O⁺ from a dilute bath, whose free energy is +22 kJ/mol by ωB97M-V at 1 mol/L, from three waters round each.", "ωB97M-V": 37.9, "PBE0-D3(BJ)": 34.2, "r²SCAN-D4": 38.6, "LC-ωPBE-D3(BJ)": 38.0, "ωB97M-V in C-PCM": 38.0}, {"member": "H₂O₂, keeping its O–O bond", "note": "Binding first.", "ωB97M-V": 34.8, "PBE0-D3(BJ)": 34.0, "r²SCAN-D4": 36.2, "LC-ωPBE-D3(BJ)": 36.4, "ωB97M-V in C-PCM": 35.0}], "agreement": {"margin": 4.0, "all methods": {"on_each_member's_sign": {"agree": 10, "disagree": 0}, "on_each_pair's_order": {"agree": 29, "disagree": 1, "too_close_to_tell": 15}}, "PBE0-D3(BJ) against ωB97M-V": {"on_each_member's_sign": {"agree": 10, "disagree": 0}, "on_each_pair's_order": {"agree": 31, "disagree": 0, "too_close_to_tell": 14}, "mean_difference": -0.81, "mean_absolute_difference_as_percent_of_the_mean_size": 8.7, "mean_absolute_difference_in_changes_between_members_as_percent_of_their_mean_size": 35.9}, "r²SCAN-D4 against ωB97M-V": {"on_each_member's_sign": {"agree": 10, "disagree": 0}, "on_each_pair's_order": {"agree": 37, "disagree": 0, "too_close_to_tell": 8}, "mean_difference": 1.3, "mean_absolute_difference_as_percent_of_the_mean_size": 4.0, "mean_absolute_difference_in_changes_between_members_as_percent_of_their_mean_size": 12.1}, "LC-ωPBE-D3(BJ) against ωB97M-V": {"on_each_member's_sign": {"agree": 10, "disagree": 0}, "on_each_pair's_order": {"agree": 35, "disagree": 0, "too_close_to_tell": 10}, "mean_difference": 1.27, "mean_absolute_difference_as_percent_of_the_mean_size": 3.8, "mean_absolute_difference_in_changes_between_members_as_percent_of_their_mean_size": 16.5}, "ωB97M-V in C-PCM against ωB97M-V": {"on_each_member's_sign": {"agree": 10, "disagree": 0}, "on_each_pair's_order": {"agree": 36, "disagree": 0, "too_close_to_tell": 9}, "mean_difference": -1.43, "mean_absolute_difference_as_percent_of_the_mean_size": 6.7, "mean_absolute_difference_in_changes_between_members_as_percent_of_their_mean_size": 28.7}, "CCSD(T) against ωB97M-V": {"on_each_member's_sign": {"agree": 3, "disagree": 0}, "on_each_pair's_order": {"agree": 3, "disagree": 0}, "mean_difference": -2.13, "mean_absolute_difference_as_percent_of_the_mean_size": 7.2, "mean_absolute_difference_in_changes_between_members_as_percent_of_their_mean_size": 14.3}}}, {"quantity": "the path's highest free energy above the separate reactants at 25 °C, in kJ/mol", "methods_and_checks": ["Each cluster is a free molecule, whose name gives the bond that breaks after a dash, or as atoms 1 and 2 of its SMILES, and one step's rate isn't a film's etch rate. The functionals' values are def2-TZVPD single points by PySCF 2.15.1, in SMD water unless another continuum is named, on B3LYP-D4's structures, which a learned potential proposed, and with B3LYP-D4's vibrations. Any CCSD(T) is Psi4 1.11's DLPNO, with MP2's correction to the basis limit and ωB97M-V's solvation. The separate reactants are the cluster alone, and the etchant with its waters, each at 1 mol/L but for water, which is pure. Every method's barrier is along the path whose top is the lowest found by ωB97M-V, though it may start from a minimum beside that path, and every method's highest free energy is on that same path, which needn't be the lowest by the other methods. These calculations missed their check against measurements. ωB97M-V's barriers are 13 kJ/mol (17%) off on average for molecules in water, and order 49 of 53 clearly different pairs rightly, but its differences are about as far off as the measured ones are large. Against films' etch rates it's 27 kJ/mol (30%) off for Si, Ge and their compounds, and 44 (54%) too low for metals' oxides. It orders only 24 of 35 clear pairs of films rightly, and wrongly makes nitride faster than silica in dilute HF, and Ge slower than Si in H₂O₂.", "A metal starts with at most four neighbours here, fewer than it has in many solids, and so may react far more easily than its film. Its levels include its uptake of water, which is taken to be fast, so they aren't like for like with a nonmetal's. It can take up only the case's own few waters, which it shares with any second metal, so it may still have too few.", {"for": ["OH⁻", "H₃O⁺ (hydrolysis)"], "about": "Water's own path also runs in such a bath, so a barrier above water's doesn't mean that this etchant slows the step."}, {"for": ["HF with H₃O⁺", "HCl"], "about": "The etchant's parts start together, and the cost of bringing them together from a dilute bath is left out."}], "members": [{"member": "water", "ωB97M-V": -29.6, "PBE0-D3(BJ)": -31.7, "r²SCAN-D4": -39.9, "LC-ωPBE-D3(BJ)": -30.4, "ωB97M-V in C-PCM": -33.7}, {"member": "OH⁻", "ωB97M-V": -12.6, "PBE0-D3(BJ)": 0.8, "r²SCAN-D4": -20.2, "LC-ωPBE-D3(BJ)": -1.5, "CCSD(T)": -7.1, "ωB97M-V in C-PCM": -6.4}, {"member": "H₃O⁺ (hydrolysis)", "ωB97M-V": -70.3, "PBE0-D3(BJ)": -73.6, "r²SCAN-D4": -79.4, "LC-ωPBE-D3(BJ)": -69.0, "ωB97M-V in C-PCM": -89.2}, {"member": "HF", "ωB97M-V": -60.6, "PBE0-D3(BJ)": -58.5, "r²SCAN-D4": -67.3, "LC-ωPBE-D3(BJ)": -61.0, "CCSD(T)": -57.7, "ωB97M-V in C-PCM": -66.2}, {"member": "F⁻", "ωB97M-V": 3.4, "PBE0-D3(BJ)": 16.1, "r²SCAN-D4": -8.3, "LC-ωPBE-D3(BJ)": 14.2, "CCSD(T)": 12.0, "ωB97M-V in C-PCM": 5.5}, {"member": "HF₂⁻", "ωB97M-V": -20.1, "PBE0-D3(BJ)": -23.0, "r²SCAN-D4": -33.9, "LC-ωPBE-D3(BJ)": -21.3, "ωB97M-V in C-PCM": -15.2}, {"member": "HF with H₃O⁺", "ωB97M-V": -130.4, "PBE0-D3(BJ)": -119.0, "r²SCAN-D4": -131.3, "LC-ωPBE-D3(BJ)": -123.1, "ωB97M-V in C-PCM": -158.9}, {"member": "H₃PO₄", "ωB97M-V": -90.6, "PBE0-D3(BJ)": -89.3, "r²SCAN-D4": -102.7, "LC-ωPBE-D3(BJ)": -91.0, "ωB97M-V in C-PCM": -93.1}, {"member": "HCl", "ωB97M-V": -100.4, "PBE0-D3(BJ)": -97.8, "r²SCAN-D4": -100.5, "LC-ωPBE-D3(BJ)": -98.9, "ωB97M-V in C-PCM": -114.8}, {"member": "H₂O₂, keeping its O–O bond", "ωB97M-V": -27.9, "PBE0-D3(BJ)": -30.1, "r²SCAN-D4": -44.1, "LC-ωPBE-D3(BJ)": -26.3, "ωB97M-V in C-PCM": -32.1}], "agreement": {"margin": 4.0, "all methods": {"on_each_member's_sign": {"agree": 8, "disagree": 1, "too_close_to_tell": 1}, "on_each_pair's_order": {"agree": 42, "disagree": 1, "too_close_to_tell": 2}}, "PBE0-D3(BJ) against ωB97M-V": {"on_each_member's_sign": {"agree": 8, "disagree": 0, "too_close_to_tell": 2}, "on_each_pair's_order": {"agree": 44, "disagree": 0, "too_close_to_tell": 1}, "mean_difference": 3.3, "mean_absolute_difference_as_percent_of_the_mean_size": 9.9, "mean_absolute_difference_in_changes_between_members_as_percent_of_their_mean_size": 14.7}, "r²SCAN-D4 against ωB97M-V": {"on_each_member's_sign": {"agree": 9, "disagree": 0, "too_close_to_tell": 1}, "on_each_pair's_order": {"agree": 43, "disagree": 0, "too_close_to_tell": 2}, "mean_difference": -8.85, "mean_absolute_difference_as_percent_of_the_mean_size": 16.2, "mean_absolute_difference_in_changes_between_members_as_percent_of_their_mean_size": 11.8}, "LC-ωPBE-D3(BJ) against ωB97M-V": {"on_each_member's_sign": {"agree": 8, "disagree": 0, "too_close_to_tell": 2}, "on_each_pair's_order": {"agree": 44, "disagree": 0, "too_close_to_tell": 1}, "mean_difference": 3.08, "mean_absolute_difference_as_percent_of_the_mean_size": 6.7, "mean_absolute_difference_in_changes_between_members_as_percent_of_their_mean_size": 10.2}, "ωB97M-V in C-PCM against ωB97M-V": {"on_each_member's_sign": {"agree": 9, "disagree": 0, "too_close_to_tell": 1}, "on_each_pair's_order": {"agree": 43, "disagree": 0, "too_close_to_tell": 2}, "mean_difference": -6.5, "mean_absolute_difference_as_percent_of_the_mean_size": 16.7, "mean_absolute_difference_in_changes_between_members_as_percent_of_their_mean_size": 24.5}, "CCSD(T) against ωB97M-V": {"on_each_member's_sign": {"agree": 2, "disagree": 0, "too_close_to_tell": 1}, "on_each_pair's_order": {"agree": 3, "disagree": 0}, "mean_difference": 5.67, "mean_absolute_difference_as_percent_of_the_mean_size": 22.2, "mean_absolute_difference_in_changes_between_members_as_percent_of_their_mean_size": 8.9}}}, {"quantity": "the free energy of the whole reaction with the neutral reagent, between separate molecules with no explicit water at 25 °C, in kJ/mol", "methods_and_checks": ["Each cluster is a free molecule, whose name gives the bond that breaks after a dash, or as atoms 1 and 2 of its SMILES, and one step's rate isn't a film's etch rate. The functionals' values are def2-TZVPD single points by PySCF 2.15.1, in SMD water unless another continuum is named, on B3LYP-D4's structures, which a learned potential proposed, and with B3LYP-D4's vibrations. Any CCSD(T) is Psi4 1.11's DLPNO, with MP2's correction to the basis limit and ωB97M-V's solvation. The separate reactants are the cluster alone, and the etchant with its waters, each at 1 mol/L but for water, which is pure.", "Against eight measured equilibria, ωB97M-V's net reactions are 28 kJ/mol (109%) too favourable for the four in which HF replaces a borate's OH, and 6 (47%) off on average for the rest.", {"for": ["HF"], "about": "Against the NBS tables (Wagman et al., J. Phys. Chem. Ref. Data 11, Suppl. 2, 1982), ωB97M-V in SMD hydrates a lone HF 14 kJ/mol (43%) too weakly, and a water 4 kJ/mol (16%) too strongly, which by itself makes the side with HF too high."}], "members": [{"member": "water", "ωB97M-V": -46.3, "PBE0-D3(BJ)": -44.9, "r²SCAN-D4": -48.8, "LC-ωPBE-D3(BJ)": -47.7, "CCSD(T)": -46.1, "ωB97M-V in C-PCM": -45.8}, {"member": "HF", "ωB97M-V": -96.4, "PBE0-D3(BJ)": -94.2, "r²SCAN-D4": -100.1, "LC-ωPBE-D3(BJ)": -100.5, "CCSD(T)": -92.7, "ωB97M-V in C-PCM": -98.5}, {"member": "H₃PO₄", "ωB97M-V": -110.9, "PBE0-D3(BJ)": -114.8, "r²SCAN-D4": -118.5, "LC-ωPBE-D3(BJ)": -115.3, "CCSD(T)": -110.9, "ωB97M-V in C-PCM": -114.2}, {"member": "HCl", "ωB97M-V": -143.6, "PBE0-D3(BJ)": -146.4, "r²SCAN-D4": -146.5, "LC-ωPBE-D3(BJ)": -143.0, "CCSD(T)": -142.6, "ωB97M-V in C-PCM": -147.1}, {"member": "H₂O₂, keeping its O–O bond", "ωB97M-V": -44.3, "PBE0-D3(BJ)": -42.3, "r²SCAN-D4": -49.4, "LC-ωPBE-D3(BJ)": -44.4, "CCSD(T)": -44.4, "ωB97M-V in C-PCM": -44.7}], "agreement": {"margin": 4.0, "all methods": {"on_each_member's_sign": {"agree": 5, "disagree": 0}, "on_each_pair's_order": {"agree": 9, "disagree": 0, "too_close_to_tell": 1}}, "PBE0-D3(BJ) against ωB97M-V": {"on_each_member's_sign": {"agree": 5, "disagree": 0}, "on_each_pair's_order": {"agree": 9, "disagree": 0, "too_close_to_tell": 1}, "mean_difference": -0.22, "mean_absolute_difference_as_percent_of_the_mean_size": 2.8, "mean_absolute_difference_in_changes_between_members_as_percent_of_their_mean_size": 6.5}, "r²SCAN-D4 against ωB97M-V": {"on_each_member's_sign": {"agree": 5, "disagree": 0}, "on_each_pair's_order": {"agree": 9, "disagree": 0, "too_close_to_tell": 1}, "mean_difference": -4.36, "mean_absolute_difference_as_percent_of_the_mean_size": 4.9, "mean_absolute_difference_in_changes_between_members_as_percent_of_their_mean_size": 4.7}, "LC-ωPBE-D3(BJ) against ωB97M-V": {"on_each_member's_sign": {"agree": 5, "disagree": 0}, "on_each_pair's_order": {"agree": 9, "disagree": 0, "too_close_to_tell": 1}, "mean_difference": -1.88, "mean_absolute_difference_as_percent_of_the_mean_size": 2.4, "mean_absolute_difference_in_changes_between_members_as_percent_of_their_mean_size": 5.3}, "CCSD(T) against ωB97M-V": {"on_each_member's_sign": {"agree": 5, "disagree": 0}, "on_each_pair's_order": {"agree": 9, "disagree": 0, "too_close_to_tell": 1}, "mean_difference": 0.96, "mean_absolute_difference_as_percent_of_the_mean_size": 1.1, "mean_absolute_difference_in_changes_between_members_as_percent_of_their_mean_size": 3.3}, "ωB97M-V in C-PCM against ωB97M-V": {"on_each_member's_sign": {"agree": 5, "disagree": 0}, "on_each_pair's_order": {"agree": 9, "disagree": 0, "too_close_to_tell": 1}, "mean_difference": -1.76, "mean_absolute_difference_as_percent_of_the_mean_size": 2.2, "mean_absolute_difference_in_changes_between_members_as_percent_of_their_mean_size": 4.1}}}]}